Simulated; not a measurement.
{"formula": "C5H8FNO2", "space_group": "P2_12_12_1", "property": "orbital make-up of the electronic states", "method": {"name": "r²SCAN+rVV10, with Löwdin's projections of the states", "program": "our DFT code", "known_error": "In our tests on 61 crystals, our DFT code and VASP agreed within 0.05 eV on a centre and 1 point on a share nine times in ten, but another choice of orbitals often changes a share by 10 to 60% of itself, and typically moves a centre by 0.1 eV, or by 0.3 for an early metal's d and 0.7 for a metal's p."}, "notes": ["Our DFT code projects the states on free atoms' orbitals, made orthogonal by Löwdin's method, and our own script averages over energy, so counts and shares are approximate.", "A shell's centre is the mean energy of the middle 80% of its filled states, over all its element's atoms, and its marks are the means around their 10% and 90% points. Its count includes its share of the bonds, so a formally empty shell has one too.", "What a shell has below the lowest energy that is counted, as in the 2s bands of N, O and F, is left out, so its count can be short.", "Energies are from the valence-band top, and states are counted down to −12 eV. A shell may have gaps between its marks, so its centre is a mean and needn't be a level. Weight in a distant band can pull a mark far out, and the centre too.", "The shares of the highest filled and the lowest empty state are means over any states that are degenerate with them. Those within 0.3 eV can differ, since a flatter band nearby can outweigh that state.", "The rest of the states lies in shells that aren't named, such as most elements' outer s, or in no orbital, as between the atoms.", "The remaining notes are on the crystal's structure and ground state.", "In a crystal of molecules, the gap in r²SCAN+rVV10 was typically 35 to 45% narrower than by G₀W₀ in our tests."], "structure": {"cell": {"a": 7.422, "b": 8.387, "c": 8.634}, "sites": [["C", "4a", 0.0075, 0.2254, 0.0854], ["C", "4a", 0.0992, 0.754, 0.2664], ["C", "4a", 0.1012, 0.1578, 0.6885], ["C", "4a", 0.1551, 0.3065, 0.6017], ["C", "4a", 0.2056, 0.6134, 0.2024], ["H", "4a", -0.009, 0.1848, 0.7674], ["H", "4a", 0.0032, 0.7964, 0.1799], ["H", "4a", 0.0419, 0.3816, 0.568], ["H", "4a", 0.0676, 0.0587, 0.6124], ["H", "4a", 0.1232, 0.5308, 0.1355], ["H", "4a", 0.1809, 0.989, 0.24], ["H", "4a", 0.226, 0.1019, 0.9008], ["H", "4a", 0.2273, 0.4504, 0.7964], ["O", "4a", -0.009, 0.8326, 0.5141], ["O", "4a", 0.0919, 0.0942, 0.0783], ["N", "4a", 0.2365, 0.8851, 0.2848], ["F", "4a", 0.2414, 0.2594, 0.4612]], "relaxed_in": "r²SCAN+rVV10", "starting_structure": "a measured one from the Crystallography Open Database"}, "values": {"filled_shells": {"C 2p": {"electrons_per_atom": 2.6, "centre_eV": -5.06, "lower_mark_eV": -9.2, "upper_mark_eV": -2.3}, "H 1s": {"electrons_per_atom": 0.6, "centre_eV": -5.62, "lower_mark_eV": -9.9, "upper_mark_eV": -2.7}, "O 2p": {"electrons_per_atom": 4.7, "centre_eV": -2.37, "lower_mark_eV": -6.2, "upper_mark_eV": -0.1}, "N 2p": {"electrons_per_atom": 3.6, "centre_eV": -6.72, "lower_mark_eV": -9.5, "upper_mark_eV": -3.3}, "F 2p": {"electrons_per_atom": 5.4, "centre_eV": -4.58, "lower_mark_eV": -8.0, "upper_mark_eV": -2.3}}, "shares_within_0.3_eV_of_the_valence_band_top_percent": {"O 2p": 84, "C 2p": 11, "H 1s": 2, "N 2p": 1, "the rest": 3}, "shares_within_0.3_eV_of_the_conduction_band_bottom_percent": {"C 2p": 46, "O 2p": 28, "H 1s": 12, "N 2p": 1, "F 2p": 1, "the rest": 13}, "shares_of_the_highest_filled_state_percent": {"O 2p": 81, "C 2p": 14, "H 1s": 1, "F 2p": 1, "the rest": 3}, "shares_of_the_lowest_empty_state_percent": {"C 2p": 32, "H 1s": 25, "O 2p": 17, "N 2p": 1, "F 2p": 1, "the rest": 25}}, "ground_state": {"method": "r²SCAN+rVV10", "program": "our DFT code", "energy_above_hull_meV_per_atom": 201, "magnetic_order": "none"}, "run_times": {"this_property": ["Our DFT code, r²SCAN+rVV10 single point with density of states (68 atoms, 36 k-points, 392-point k-mesh for the density of states): 3.5 min on 16 vCPUs (Intel Xeon)."]}}